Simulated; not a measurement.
{"formula": "Hf3Zr2In3", "space_group": "Pmmm", "property": "optical response and colour of a metal", "method": {"name": "r²SCAN", "program": "dft", "known_error": "In our tests on 21 metals, its reflectance near 633 nm missed the measured one by 4 percentage points in the median, but by 19 to 28 in copper, TiN and AuAl₂, and in an earlier test by 38 in VN."}, "notes": ["The spectrum is that of independent particles, without local fields or spin–orbit coupling. The free electrons' damping isn't calculated, but taken as 0.1 eV. The transitions between bands are smeared by 0.1 eV, and their lifetimes, which would smooth peaks and dips, are left out.", "A reflectance is a flat surface's at normal incidence, and the colour is that of its mirror reflection in daylight. They and ε are means over polarisations. The film is free-standing and has that mean ε, and the sunlight is AM1.5G. The sphere is far smaller than the wavelength, and a value for a range is a mean over photon energy.", "The lowest plasmon is taken as the first energy at which ε₁ rises through zero with an ε₂ under 2, or under 5 if that zero is sharp. The strongest peak of energy loss can lie far higher. Over 8 eV ε₁ often grazes zero, so the plasmon can be many eV wide, and another zero could have counted. Its energy hasn't been tested against measurement."], "values": {"unscreened_plasma_energy_of_free_electrons_eV": 3.26, "least_unscreened_plasma_energy_over_polarisations_eV": 2.5, "polarisation_of_plasmon_and_onset": "along a", "lowest_plasmon_eV": 14.5, "interband_onset_eV": null, "reflectance_percent": {"450 nm": 46, "550 nm": 50, "633 nm": 54, "650 nm": 55}, "permittivity_at_633_nm": {"ε1": -0.78, "ε2": 19}, "interband_ε2": {"0.5 eV": 61, "0.75 eV": 54, "1 eV": 49, "1.25 eV": 31, "1.5 eV": 23, "2 eV": 18, "3 eV": 14, "5 eV": 10}, "plasmonic_quality_−ε1/ε2_at_633_nm": 0.04, "colour_CIELAB": {"L*": 76, "a*": 1, "b*": 4, "C*": 5}, "sunlight_absorbed_by_an_opaque_piece_percent": 43, "daylight_through_a_10_nm_film_percent": 27, "width_of_hyperbolic_range_eV": 0.0, "absorption_of_a_small_sphere_in_water_um2_per_um3": {"400 to 700 nm": 16, "700 to 1350 nm": 5.2}, "mean_interband_ε2_from_800_to_2500_nm": 43}, "structure": {"cell": {"a": 4.382, "b": 4.383, "c": 9.098}, "sites": [["Hf", "1a", 0, 0, 0], ["Hf", "2r", 0, 0.5, 0.2475], ["Zr", "2s", 0.5, 0, 0.2503], ["In", "1c", 0, 0, 0.5], ["In", "1f", 0.5, 0.5, 0], ["In", "1h", 0.5, 0.5, 0.5]], "relaxed_in": "r²SCAN", "starting_structure": "a calculated one from the Alexandria database"}, "ground_state": {"method": "r²SCAN", "program": "dft", "energy_above_hull_meV_per_atom": 28, "magnetic_order": "none"}, "notes_on_the_results": {"notes": ["The free electrons' plasma energy is 3.26 eV (3.8 along a, 3.3 along b and 2.5 along c). The plasmon is given for light polarised along a, where the crystal conducts best. That polarisation's ε₁ first rises through zero at 1.51 eV, but with an ε₂ of 22 that is too damped to count as a plasmon. The lowest zero that is sharp, or has little loss, is the plasmon at 14.50 eV.", "For light polarised along a, the ε₂ of the transitions between bands is already over 1 at 0.3 eV, the lowest energy that is looked at, so no onset is given. A clear window, in which it stays under 1 just above the plasmon, is looked for only where the plasmon lies under 5 eV.", "At 633 nm, by axis, ε is −0.20 + 20i along a, 2.4 + 22i along b and −4.5 + 14i along c.", "The absorption of a small sphere of it in water has no strong, clear peak between 0.5 and 5 eV, but rises to 51 μm² per μm³ by 5 eV. The sphere's plasmon needs ε₁ near −3.5 and a small ε₂.", "From 3.68 eV to 4.66 eV, ε₁ is negative for one polarisation and positive for another, and that is the widest of several such stretches. But to count as hyperbolic it has to be larger in size than ε₂ in both, and no such range is 0.05 eV wide. Within that stretch it comes nearest at 3.83 eV, where ε is −2.9 + 16i along a, −2.2 + 15i along b and 2.0 + 12i along c."]}, "run_times": {"this_property": ["r²SCAN single point with independent-particle optics (8 atoms, 360 k-points, 180-point k-mesh for the optics, 147 bands, k·p interpolation between the k-points): 98 s on 4 vCPUs (AMD EPYC)."]}}